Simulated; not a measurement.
{"formula": "CsRb2LuTe3", "space_group": "C2/m", "property": "relaxed structure and formation energy", "method": {"name": "r²SCAN+rVV10", "program": "dft"}, "notes": ["A learned potential took the relaxation's first steps, and DFT finished it. No distortion of lower symmetry was looked for, except any that an order of spins or orbitals brings, so the crystal may be unstable against one.", "The values with spin–orbit coupling rest on a further run, with no atom moved. All the others leave it out.", "The hull is built from a list of measured and predicted phases of these elements, in the same method. Most of those were relaxed by a learned potential and then loosely by DFT, which in a few left the potential's cell as it was.", "A label such as Rb1 counts that element's sites, in the structure's order.", "Our list of phases has no other structure of this formula, so none was compared.", "The gap in r²SCAN+rVV10 is typically 20 to 30% too narrow, by our tests.", "With spin–orbit coupling a gap in r²SCAN+rVV10 is usually too narrow, so it needn't be nearer the real one than the gap without."], "values": {"formation_energy_eV_per_atom": -1.363, "energy_above_hull_meV_per_atom": 66, "cohesive_energy_eV_per_atom": 3.44, "band_gap_eV": 2.51, "gap_is_direct": true, "least_direct_gap_eV": 2.51, "density_g_per_cm3": 4.21, "volume_Å3_per_atom": 48.53, "magnetic_order": "none", "formation_energy_with_spin_orbit_eV_per_atom": -1.358, "band_gap_with_spin_orbit_eV": 2.38, "least_direct_gap_with_spin_orbit_eV": 2.43, "dimensions_of_bonding": 3, "is_polar": false, "nearest_neighbours_Å": {"Lu–Te": 2.82, "Rb–Te": 3.5, "Cs–Te": 3.72}, "neighbours": {"Cs": "6 Te (2 at 3.72, 2 at 3.91 and 2 at 4.01 Å) [CsTe₆ octahedron, angles 72 to 100°]", "Rb1": "6 Te (2 at 3.74, 2 at 3.84 and 2 at 4.35 Å) and 2 Lu at 4.26 Å", "Rb2": "5 Te (1 at 3.50, 2 at 3.74 and 2 at 3.94 Å) and 1 Rb at 3.50 Å", "Lu": "4 Te (2 at 2.82, 1 at 2.90 and 1 at 2.91 Å) [LuTe₄ tetrahedron, angles 95 to 116°]", "Te1": "2 Lu at 2.90 and 2.91 Å (85° apart), 3 Rb (1 at 3.50 and 2 at 4.35 Å) and 2 Cs at 3.91 Å", "Te2": "1 Lu at 2.82 Å, 2 Cs at 3.72 and 4.01 Å and 4 Rb (2 at 3.74, 1 at 3.84 and 1 at 3.94 Å)"}, "shortest_distances_of_other_pairs_Å": {"Lu–Lu": 3.91}, "lowest_mixture_of_other_formulas": [{"formula": "RbLuTe2", "space_group": "R-3m", "share_of_atoms": 0.571, "formation_energy_eV_per_atom": -1.566, "structure_is_by_analogy": true}, {"formula": "CsRbTe", "space_group": "Pnma", "share_of_atoms": 0.429, "formation_energy_eV_per_atom": -1.248, "structure_is_from": "Alexandria"}], "energy_above_that_mixture_meV_per_atom": 66}, "structure": {"cell": {"a": 9.901, "b": 15.495, "c": 9.012, "beta": 100.63}, "sites": [["Cs", "4g", 0, 0.1742, 0], ["Rb", "4h", 0, 0.2443, 0.5], ["Rb", "4i", 0.3899, 0, 0.1313], ["Lu", "4i", 0.1758, 0, 0.6403], ["Te", "4i", 0.1068, 0, 0.3129], ["Te", "8j", 0.1904, 0.3505, 0.2282]], "relaxed_in": "r²SCAN+rVV10", "before_relaxation": {"source": "a calculated one, made by putting other elements into a structure from the Materials Project or the Crystallography Open Database and relaxing it with the learned potential PET-OMat", "space_group": "C2/m", "cell": {"a": 10.04, "b": 15.951, "c": 9.142, "beta": 101.05}, "sites": [["Cs", "4g", 0, 0.1778, 0], ["Rb", "4h", 0, 0.243, 0.5], ["Rb", "4i", 0.3887, 0, 0.1327], ["Lu", "4i", 0.1751, 0, 0.6399], ["Te", "4i", 0.1047, 0, 0.3128], ["Te", "8j", 0.1903, 0.3536, 0.2302]]}}, "notes_on_the_results": {"notes": ["Through its 4 Te, Lu shares an edge with 1 Lu. That count leaves out Cs and Rb.", "The formation energy is relative to bcc Cs, bcc Rb, hcp Lu (ferromagnetic in r²SCAN+rVV10, unlike the real metal; the moments lower that metal by about 25 meV per Lu atom) and trigonal Te.", "No moments survive from a start with parallel spins.", "The band gap is direct, at the zone-boundary point k = (0, 1, 0.5). Here k is in the reciprocal axes of the conventional cell."], "on_the_method": {"known_error": "On compounds with a large volume per atom in our tests, it missed measured formation enthalpies by 0.06 eV per atom and volumes by 1.7% on average. Its competing phases and elements may have used any of our builds. Put on one zero, their energies agreed within 0.13 meV per atom in nine of ten, but about one magnetic run in fifty ended in another state."}}, "run_times": {"relaxation_and_ground_state": ["The learned potential PET-MAD, first guess at the structure, which DFT may not use (14 atoms): 16 s on 4 vCPUs (Intel Xeon).", "r²SCAN+rVV10 single point (14 atoms, 18 k-points, spin-polarised): 14 s on 16 vCPUs (Intel Xeon).", "r²SCAN+rVV10 single point (14 atoms, 12 k-points): 20 s on 4 vCPUs (Intel Xeon).", "r²SCAN+rVV10 relaxation, 2 runs (14 atoms): 17 s (60 k-points, 2 steps) and 22 s (18 k-points, 6 steps) on 16 vCPUs (Intel Xeon).", "r²SCAN+rVV10 single point with band energies, 2 runs (14 atoms, 18 k-points): 22 s (bands at 33 k-points) and 54 s (bands at 52 k-points) on 16 vCPUs (Intel Xeon).", "r²SCAN+rVV10+SOC single point with band energies, 2 runs (14 atoms, 12 k-points): 26 s (bands at 9 k-points) and 33 s (with a search for the band edges over many further k-points) on 16 vCPUs (Intel Xeon).", "Together these used 53 vCPU-minutes."]}}